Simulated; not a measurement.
{"formula": "BaSc2S4", "space_group": "Pnma", "property": "band gap under pressure", "method": {"name": "r²SCAN, from cells of slightly less and more volume with the shape and atoms relaxed, at 0 K", "program": "dft", "known_error": "In our tests of r²SCAN on nine mostly stiff crystals without moments, the gap's dE/d ln V was on average 1.0 eV from the measured one and its dE/dP 7 meV per GPa, though a soft crystal's error per GPa can be many times that."}, "notes": ["The remaining notes are on the crystal's structure and ground state.", "The gap in r²SCAN is typically 20 to 30% too narrow, by our tests."], "structure": {"cell": {"a": 11.963, "b": 3.841, "c": 13.92}, "sites": [["Ba", "4c", 0.2404, 0.25, 0.1651], ["Sc", "4c", 0.0626, 0.25, 0.3929], ["Sc", "4c", 0.0776, 0.25, 0.9002], ["S", "4c", 0.0794, 0.25, 0.5746], ["S", "4c", 0.295, 0.25, 0.8503], ["S", "4c", 0.3824, 0.25, 0.5221], ["S", "4c", 0.475, 0.25, 0.2836]], "relaxed_in": "r²SCAN", "starting_structure": "a calculated one from the Alexandria database"}, "values": {"gap_slope_with_pressure_meV_per_GPa": -31.3, "gap_slope_with_log_volume_eV": 2.26, "least_direct_gap_slope_with_log_volume_eV": 2.26, "hydrostatic_bulk_modulus_GPa": 72.2}, "ground_state": {"method": "r²SCAN", "program": "dft", "energy_above_hull_meV_per_atom": 0, "band_gap_eV": 1.67, "magnetic_order": "none"}, "notes_on_the_results": {"notes": ["With 2% less and more volume (steps of 0.02 in ln V), and the shape and atoms relaxed, the pressure changes by +1.51 and −1.38 GPa, which is a bulk modulus of 72.2 GPa. Each 1% of volume changes a by 0.37%, b by 0.33% and c by 0.30%.", "The r²SCAN gap changes by −47 meV when squeezed and by +44 meV when stretched, so dE/d ln V is 2.26 eV and dE/dP is −31.3 meV per GPa.", "The gap stays direct, so the least direct gap has nearly the same slope."]}, "run_times": {"this_property": ["r²SCAN relaxation in a fixed cell, 6 runs (28 atoms, 72 k-points): from 19 s (1 step) to 39 s (4 steps) on 16 vCPUs (AMD EPYC), summing to 3.1 min.", "r²SCAN single point with band energies, 3 runs (28 atoms, 20 k-points, bands at 14 k-points): 9 to 12 s each on 16 vCPUs (AMD EPYC), summing to 31 s.", "Together these used 58 vCPU-minutes."]}}